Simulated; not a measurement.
{"formula": "PdF2", "space_group": "Pa-3", "property": "magnetic ground state among collinear orders", "method": {"name": "r²SCAN", "program": "dft", "known_error": "On insulators without a U in our tests, it told rightly whether a magnet has a net moment or is an antiferromagnet in 124 of 135, missed measured ordered moments by 0.4 μB on average, and gave an order to 9 of 22 that really have none. Its competing phases and elements may have used one too. Put on one zero, their energies agreed within 0.13 meV per atom in nine of ten, but about one magnetic run in fifty ended in another state."}, "notes": ["The moments are spins alone, and a site's is that within a sphere whose radius is about 0.4 of its atom's shortest bond.", "The measured crystal that matches it was made under high pressure, and may be only metastable at normal pressure."], "caution": "Some of these results are doubtful; see the notes after them.", "structure": {"cell": {"a": 5.331}, "sites": [["Pd", "4a", 0, 0, 0], ["F", "8c", 0.3432, 0.3432, 0.3432]], "relaxed_in": "r²SCAN", "starting_structure": "a measured one from the Crystallography Open Database"}, "values": {"magnetic_order": "antiferromagnetic", "kind_of_order_is_decided_in_this_method": true, "net_moment_μB_per_formula_unit": 0.0, "site_moments_μB": {"Pd": [1.36, -1.36], "F": [0.07, -0.07]}, "list_of_orders": [{"order": "the ground state's order (spins opposed in 2/3 of the Pd–Pd pairs at 3.78 Å and none at 5.35 Å)", "energy_meV_per_magnetic_atom": -85}, {"order": "spins opposed in 2/3 of the Pd–Pd pairs at 3.78 Å and 1/3 at 5.35 Å", "energy_meV_per_magnetic_atom": -83}, {"order": "spins opposed in half of the Pd–Pd pairs at 3.78 Å and 2/3 at 5.35 Å", "energy_meV_per_magnetic_atom": -63}, {"order": "spins opposed in half of the Pd–Pd pairs at 3.78 Å and all at 5.35 Å", "energy_meV_per_magnetic_atom": -62}, {"order": "parallel spins", "energy_meV_per_magnetic_atom": 0}]}, "measured": ["The measured magnetic order is antiferromagnetic, on a precipitate, at low temperature (Mazej et al., Journal of Fluorine Chemistry, 2001).", "A real order can be non-collinear, or repeat over a longer distance than any of the few arrangements that are calculated."], "ground_state": {"method": "r²SCAN", "program": "dft", "energy_above_hull_meV_per_atom": 0}, "notes_on_the_results": {"notes": ["By their coarse meshes of k-points, the list's energies can be several meV off.", "Spins are opposed in 2/3 of the Pd–Pd pairs at 3.77 Å and in none at 5.33 Å. The spins form alternating (100) layers, 2.7 Å apart.", "This is the lowest state found from eight collinear starts. The list's distances and energies, per Pd, are from rougher runs with fewer k-points, on the structure relaxed from parallel spins. With the two compared states relaxed and with the full k-points, this state lies 90 meV per Pd below parallel spins. The list leaves out further states, from −61 up.", "In its magnetic order, a distortion strains the crystal by up to 1.8% and shifts atoms by up to 0.03 Å, which is averaged out in the structure that is given.", "Without a U, the gap in r²SCAN of a compound with moments on an open d shell can be several times too narrow."]}}